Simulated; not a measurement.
{"formula": "BaIn2Se4", "space_group": "Fddd", "property": "point defect", "of": {"defect": "Mg on In's site", "site": ["In", "32h", 0.0868, 0.3043, 0.2498]}, "method": {"name": "r²SCAN+rVV10 supercell at one k-point, searched from several starting structures in PBEsol, corrected for its size, and set against HSE06's band edges", "program": "VASP 6.6.1, with our DFT code for the band edges and the permittivity, and pydefect 0.10.1 for the correction", "known_error": "Twenty-four acceptors' levels were 0.26 eV from measured ones on average, and mostly too deep, and localised holes were up to 0.8 eV too deep; formation energies were 0.5 eV off for Schottky and Frenkel pairs, nearly all in halides, and a like calculation of neutral oxygen vacancies was 0.8 eV off."}, "notes": ["The remaining notes are on the crystal's structure and ground state.", "The gap in r²SCAN+rVV10 is typically 20 to 30% too narrow, by our tests."], "caution": "Some of these results are doubtful; see the notes after them.", "structure": {"origin_choice": 2, "cell": {"a": 13.639, "b": 22.529, "c": 22.768}, "sites": [["Ba", "8a", 0.125, 0.125, 0.125], ["Ba", "8b", 0.125, 0.125, 0.625], ["Ba", "16g", 0.125, 0.125, 0.3726], ["In", "32h", 0.0868, 0.3043, 0.2498], ["In", "32h", 0.1245, 0.2613, 0.7507], ["Se", "32h", 0.001, 0.25, 0.3372], ["Se", "32h", 0.0014, 0.2504, 0.6633], ["Se", "32h", 0.0043, 0.0927, 0.2488], ["Se", "32h", 0.0166, 0.0853, 0.7512]], "relaxed_in": "r²SCAN+rVV10", "starting_structure": "a calculated one from the Materials Project"}, "values": {"host_band_gap_eV": 2.67, "stable_charges": [0, -1], "further_charges_may_be_stable": true, "transition_levels": [{"charges": "0/-1", "above_valence_band_eV": 0.56, "below_conduction_band_eV": 2.11, "kind": "hole localised at the defect"}], "formation_energy_with_fermi_level_at_valence_band_top_eV": {"0": 1.08, "-1": 1.63}, "formation_energy_with_fermi_level_in_mid_gap_eV": 0.3, "growth_for_these_energies": {"favours_the_defect": "most", "chemical_potentials_from_elements_at_0_K_eV": {"Mg": -2.87, "In": -1.81}, "in_equilibrium_with": ["solid Ba₂In₂Se₅ from the Materials Project", "solid BaSe₃ from the Materials Project", "solid MgSe from the Materials Project"]}, "unpaired_electrons": {"0": 1, "-1": 0}, "capture_of_a_carrier": {"charge_before": 0, "captures": "electron", "zero_phonon_line_eV": 2.11, "relaxation_energy_eV": 0.64, "mean_phonon_energy_meV": 18, "huang_rhys_factor": 36.2, "classical_barrier_to_nonradiative_capture_eV": 0.84, "emission_peak_if_radiative_eV": 1.47, "emission_width_at_300_K_eV": 0.44}}, "ground_state": {"method": "r²SCAN+rVV10", "program": "our DFT code", "energy_above_hull_meV_per_atom": 0, "magnetic_order": "none"}, "notes_on_the_results": {"notes": ["Charges from +1 to −1 were calculated, in a supercell of 56 atoms whose images lie 13.2 Å apart. There, at one mean-value k-point, away from Γ, VASP relaxed ten defect structures with PBEsol, and then, with r²SCAN+rVV10, the best at each charge that the defect held. A relaxation stops, often at its first step in the second functional, once it is predicted to gain under 4 meV more in the first or 8 meV in the second, and that gain is counted. One that runs out of steps may have up to 50 meV left. The size correction (after Kumagai and Oba) uses a static permittivity of 8.0 to 10.6 by axis. Of two sites it is on the one that is lowest at a charge of −1, by 0.06 eV in PBEsol. Its other charges were started only there, and on another site its levels may differ.", "Aligned by the mean electrostatic potential, HSE06's valence-band top lies 0.27 eV below r²SCAN+rVV10's, and its conduction-band bottom 0.19 eV above r²SCAN+rVV10's, whose gap is 2.21 eV with the supercell's settings. Unless it is said below, a deep level stays put while those edges move, so its depth changes by that edge's shift.", "At the level (0/−1) the hole is localised on a pair of Se that were 4.02 Å apart. Its energy is taken from the orbital that it empties, in the distorted cell with that orbital filled, since r²SCAN would spread it out, and moves with the valence-band top from r²SCAN to HSE06. It isn't known whether the defect can turn positive, since no starting structure put a second hole into the first one's distortion.", "At a charge of −1, it has 4 Se at 2.52 to 2.60 Å, where In had 4 Se at 2.55 to 2.63 Å. At a charge of 0 the defect has the localised hole. It is shared by two Se, which close from 4.02 to 3.46 Å and hold 41% and 36% of its orbital.", "At a charge of 0 the defect can capture an electron from the conduction-band bottom, which frees 2.11 eV. The atoms then move, by 6.3 amu^½ Å in mass-weighted distance, and give 0.64 eV to phonons, so the emission peaks at 1.47 eV. Of that relaxation, 0.11 eV is the correction for the cell's size, mostly for the ions' polarisation beyond it. The motion and its forces are only those within the cell. By the forces that set off that motion, the phonons' mean energy is 18 meV, and so the Huang–Rhys factor is 36. That makes the band 0.25 eV wide at half its height in the cold, and 0.44 eV at 300 K. The two states' parabolas cross 0.84 eV up, which is the classical barrier to capture without light. Any error in HSE06's gap passes into these energies. Stiff modes rule the phonons' mean energy, so the Huang–Rhys factor is a lower bound. In our tests in GaN, this method's emission peaks were 0.15 to 0.9 eV too low.", "These further numbers aren't settled. A state at a charge of +1 isn't counted, since this method can't put a further, loosely held hole on the same footing as the trapped first one. If it is counted, then by r²SCAN+rVV10's own states, at +1 and −1, without the trapped one, (+1/−1) lies 0.05 eV above the valence-band top.", "With the Fermi level less than 1.04 eV below the conduction-band bottom its energy is below zero, so it would form until it had pushed the Fermi level back.", "Only the nearest neighbours are listed, so longer bonds may be left out. HSE06 often makes so wide a gap too narrow, by a few tenths of an eV or, in the widest, by over 2 eV, so levels may lie further from one edge or both than is given, and one just inside the true gap may be missed. The edges' error also passes into the formation energies of charged states, and of those with a shallow or localised carrier."]}, "run_times": {"this_property": ["Our DFT code, r²SCAN single point, 2 runs (56 atoms): 13 s (9 k-points) and 30 s (3×3×3 k-mesh) on 16 vCPUs (AMD EPYC).", "Our DFT code, r²SCAN single point with band energies, 3 runs (56 atoms): from 22 s (9 k-points, bands at 4 k-points) to 35 s (3×3×3 k-mesh, bands at 4 k-points) on 16 vCPUs (AMD EPYC), summing to 90 s.", "Our DFT code, HSE06 single point (56 atoms, 3 k-points): 6.6 min on 32 vCPUs (AMD EPYC).", "Our DFT code, r²SCAN DFPT Γ-point phonons, permittivity and Born charges with their ground state (56 atoms, 2×2×2 k-mesh, further k-points of its own for the field's response): 9.4 min on 16 vCPUs (AMD EPYC).", "pydefect, finite-size charge corrections, 17 runs: 2 to 3 s each on 4 vCPUs (AMD EPYC), summing to 35 s.", "Its runs, timed or not, include those on the perfect crystal, and any on an element, but not those behind its hull of competing phases."]}}